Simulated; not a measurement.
{"formula": "ZnInPS", "space_group": "R3m", "property": "point defect", "of": {"defect": "Zn vacancy"}, "method": {"name": "DD-RSH-CAM supercell at one k-point, with the atoms held where r²SCAN left them after a search in PBEsol, and corrected for its size", "program": "VASP 6.6.1, with our DFT code for the band gap and the permittivities, and pydefect 0.10.1 for the correction"}, "notes": ["Charges from +2 to −2 were calculated, in a supercell of 48 atoms whose images lie 10.6 Å apart. There, at one mean-value k-point, away from Γ, VASP relaxed 19 defect structures with PBEsol, and then, with r²SCAN, the best at each charge that the defect held. A relaxation stops, often at its first step in the second functional, once it is predicted to gain under 4 meV more in the first or 8 meV in the second, and that gain is counted. One that runs out of steps may have up to 50 meV left. The size correction (after Kumagai and Oba) uses a static permittivity of 10.3 to 11.5 by axis.", "VASP then ran DD-RSH-CAM on four of the defect's structures and on the perfect cell, with the atoms held. Those are the states that were stable in r²SCAN or might become so, and the hybrid hasn't tested any other charge. The valence-band top is the perfect cell's highest level, moved by r²SCAN's step from its k-point to the true top, and the gap of 2.0 eV is DD-RSH-CAM's by our DFT code. DD-RSH-CAM's share of exact exchange falls from 100% at short range to 14% at long range, which is the inverse of the crystal's electronic permittivity, and is half way between at 0.4 Å.", "At a charge of 0 or above, the vacancy's holes can bond the anions around it in many ways. So further starting structures brought those anions together, or moved one towards the empty site. The most promising new structures, if any, were also relaxed in r²SCAN, and count where it finds them clearly lower. A still lower one isn't ruled out.", "Only the nearest neighbours are listed, so longer bonds may be left out.", "The remaining notes are on the crystal's structure and ground state.", "The gap in r²SCAN is typically 20 to 30% too narrow, by our tests."], "caution": "Some of these results are doubtful; see the notes after them.", "values": {"host_band_gap_eV": 1.95, "stable_charges": null, "transition_levels": [{"charges": "+2/-1", "above_valence_band_eV": null, "below_conduction_band_eV": null}, {"charges": "-1/-2", "above_valence_band_eV": 0.78, "below_conduction_band_eV": 1.17}]}, "structure": {"cell": {"a": 4.033, "c": 19.538}, "sites": [["Zn", "3a", 0, 0, 0], ["In", "3a", 0, 0, 0.4977], ["P", "3a", 0, 0, 0.1196], ["S", "3a", 0, 0, 0.6279]], "relaxed_in": "r²SCAN", "starting_structure": "a calculated one from the Alexandria database"}, "ground_state": {"method": "r²SCAN", "program": "our DFT code", "energy_above_hull_meV_per_atom": 67, "magnetic_order": "none"}, "notes_on_the_results": {"notes": ["As the Fermi level rises through the gap, the defect's charge seems to go from +2 to −1, then −2. (+2/−1) isn't settled: at a charge of 0, a further hole may well be held like the one before it, but this method can't show by how much. The charge of +2 may not be stable at all, since the state at a charge of 0 may lie lower. (−1/−2) lies 0.78 eV above the valence-band top and 1.17 eV below the conduction-band bottom.", "Counting from the valence-band top, the study from r²SCAN's energies, in HSE06's gap of 1.7 eV, has (0/−1) not settled; (−1/−2) at 0.73 eV. That puts (−1/−2) 0.97 eV below HSE06's conduction-band bottom. That study's energy at a charge of −1 isn't plain r²SCAN's, whose self-interaction tends to spread a carrier. The trapped hole's energy is taken from its orbital, as calculated in the same structure without that carrier.", "At a charge of −2, its nearest P (at first 2.34 Å away) moves about 0.25 Å inwards, and its 3 nearest S (at first 2.45 Å away) move about 0.15 Å outwards. At a charge of −1, with one unpaired electron and 73% of the atoms' spin on one P, its nearest P (at first 2.34 Å away) moves about 0.2 Å outwards, and its 3 nearest S (at first 2.45 Å away) move about 0.1 Å outwards. At a charge of +2, one S atom nearby moves 2.3 Å, into the empty site, and then has 1 S at 2.12 Å and 1 P at 2.15 Å.", "With self-interaction taken out, the study in r²SCAN traps a hole 0.73 eV from the valence-band top, at a charge of −1. Methods can differ by half an eV or more on such a carrier, even on one structure.", "These further numbers aren't settled. By DD-RSH-CAM's own states, at +2, 0, −1 and −2, (0/−1) lies 0.40 eV inside the valence band, and (+2/−1) lies 0.10 eV above the valence-band top.", "The study in r²SCAN has these doubts, which the hybrid hasn't tested. With the Fermi level at the valence-band top, In on Zn's site and a distant vacancy of In together cost 1.6 eV less, so there this vacancy may turn into such a pair."], "on_the_method": {"known_error": "This sort of defect wasn't checked systematically, but donors' levels deeper than 0.1 eV were 0.4 eV from measured ones on average, and anion vacancies' 0.2 eV."}}, "run_times": {"this_property": ["Our DFT code, r²SCAN DFPT permittivity and Born charges with their ground state (4 atoms, 256 k-points, 864-point k-mesh for the density and further k-points of its own for the field's response): 45 s on 4 vCPUs (AMD EPYC).", "Our DFT code, RPA@r²SCAN dielectric matrix at one q-point with its ground state (4 atoms, 4 k-points, 824 empty bands, 150 eV screening cutoff): 15 s on 4 vCPUs (Intel Xeon).", "Our DFT code, DD-RSH-CAM single point (4 atoms, 196 k-points): 28 s on 16 vCPUs (Intel Xeon).", "Our DFT code, r²SCAN single point (4 atoms, 108 k-points): 3 s on 4 vCPUs (AMD EPYC).", "Our DFT code, HSE06 single point (4 atoms, 196 k-points): 11 s on 16 vCPUs (AMD EPYC).", "Our DFT code, r²SCAN single point with band energies (4 atoms, 196 k-points, bands at 4 k-points): 3 s on 4 vCPUs (AMD EPYC).", "Our DFT code, r²SCAN DFPT Γ-point phonons, permittivity and Born charges with their ground state (4 atoms, 256 k-points, 864-point k-mesh for the density and further k-points of its own for the field's response): 21 s on 16 vCPUs (AMD EPYC).", "pydefect, finite-size charge corrections, 24 runs: 1 to 4 s each on 4 vCPUs, summing to 59 s.", "Its runs, timed or not, include those on the perfect crystal, and the semilocal search for the defect's structures."]}}